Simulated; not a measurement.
{"formula": "C16H10N2OS", "space_group": "P-1", "property": "orbital make-up of the electronic states", "method": {"name": "r²SCAN+rVV10, with Löwdin's projections of the states", "program": "our DFT code", "known_error": "In our tests on 61 crystals, our DFT code and VASP agreed within 0.05 eV on a centre and 1 point on a share nine times in ten, but another choice of orbitals often changes a share by 10 to 60% of itself, and typically moves a centre by 0.1 eV, or by 0.3 for an early metal's d and 0.7 for a metal's p."}, "notes": ["Our DFT code projects the states on free atoms' orbitals, made orthogonal by Löwdin's method, and our own script averages over energy, so counts and shares are approximate.", "A shell's centre is the mean energy of the middle 80% of its filled states, over all its element's atoms, and its marks are the means around their 10% and 90% points. Its count includes its share of the bonds, so a formally empty shell has one too.", "What a shell has below the lowest energy that is counted, as in the 2s bands of N, O and F, is left out, so its count can be short.", "Energies are from the valence-band top, and states are counted down to −12 eV. A shell may have gaps between its marks, so its centre is a mean and needn't be a level. Weight in a distant band can pull a mark far out, and the centre too.", "The shares of the highest filled and the lowest empty state are means over any states that are degenerate with them. Those within 0.3 eV can differ, since a flatter band nearby can outweigh that state.", "The rest of the states lies in shells that aren't named, such as most elements' outer s, or in no orbital, as between the atoms."], "caution": "The crystal's structure or ground state is in some doubt; see the notes after the results.", "values": {"filled_shells": {"C 2p": {"electrons_per_atom": 2.7, "centre_eV": -4.93, "lower_mark_eV": -9.5, "upper_mark_eV": -1.2}, "H 1s": {"electrons_per_atom": 0.7, "centre_eV": -5.97, "lower_mark_eV": -9.9, "upper_mark_eV": -3.2}, "O 2p": {"electrons_per_atom": 4.4, "centre_eV": -5.21, "lower_mark_eV": -9.2, "upper_mark_eV": -1.3}, "N 2p": {"electrons_per_atom": 3.3, "centre_eV": -4.06, "lower_mark_eV": -7.9, "upper_mark_eV": -1.3}, "S 3p": {"electrons_per_atom": 3.9, "centre_eV": -3.49, "lower_mark_eV": -7.5, "upper_mark_eV": -0.3}}, "shares_within_0.3_eV_of_the_valence_band_top_percent": {"C 2p": 42, "S 3p": 29, "N 2p": 18, "O 2p": 10, "the rest": 1}, "shares_within_0.3_eV_of_the_conduction_band_bottom_percent": {"C 2p": 63, "N 2p": 28, "O 2p": 4, "S 3p": 1, "the rest": 3}, "shares_of_the_highest_filled_state_percent": {"C 2p": 42, "S 3p": 27, "N 2p": 19, "O 2p": 11, "the rest": 1}, "shares_of_the_lowest_empty_state_percent": {"C 2p": 68, "N 2p": 24, "O 2p": 3, "S 3p": 1, "the rest": 4}}, "structure": {"cell": {"a": 6.679, "b": 8.544, "c": 11.229, "alpha": 99.07, "beta": 92.99, "gamma": 90.78}, "sites": [["C", "2i", 0.0187, 0.2015, 0.4662], ["C", "2i", 0.02, 0.9914, 0.1848], ["C", "2i", 0.0302, 0.7736, 0.6516], ["C", "2i", 0.0758, 0.7121, 0.4382], ["C", "2i", 0.076, 0.1377, 0.2462], ["C", "2i", 0.1356, 0.9031, 0.0893], ["C", "2i", 0.1574, 0.1016, 0.7969], ["C", "2i", 0.1681, 0.2511, 0.8713], ["C", "2i", 0.1717, 0.6617, 0.6732], ["C", "2i", 0.2175, 0.6006, 0.4596], ["C", "2i", 0.244, 0.2244, 0.2185], ["C", "2i", 0.2655, 0.5759, 0.577], ["C", "2i", 0.3125, 0.0615, 0.719], ["C", "2i", 0.3249, 0.3584, 0.8686], ["C", "2i", 0.469, 0.1688, 0.7155], ["C", "2i", 0.4754, 0.316, 0.7895], ["H", "2i", 0.035, 0.7293, 0.3465], ["H", "2i", 0.1309, 0.1157, 0.4828], ["H", "2i", 0.2105, 0.6439, 0.7649], ["H", "2i", 0.2867, 0.53, 0.3846], ["H", "2i", 0.3123, 0.947, 0.6623], ["H", "2i", 0.3313, 0.4724, 0.9269], ["H", "2i", 0.3737, 0.4878, 0.5942], ["H", "2i", 0.4022, 0.6005, 0.2128], ["H", "2i", 0.4119, 0.863, 0.3452], ["H", "2i", 0.4939, 0.8852, 0.9383], ["O", "2i", 0.3677, 0.84, 0.9609], ["N", "2i", 0.2972, 0.9533, 0.0486], ["N", "2i", 0.3732, 0.3111, 0.2049], ["S", "2i", 0.0325, 0.7137, 0.0343]], "relaxed_in": "r²SCAN+rVV10", "starting_structure": "a measured one from the Crystallography Open Database"}, "ground_state": {"method": "r²SCAN+rVV10", "program": "our DFT code", "energy_above_hull_meV_per_atom": 316, "magnetic_order": "none"}, "notes_on_the_results": {"notes": ["The remaining notes are on the crystal's structure and ground state.", "In our tests on crystals of molecules, so narrow a gap in r²SCAN+rVV10 was typically 25 to 40% narrower than HSE06's, which may itself be too narrow."]}, "run_times": {"this_property": ["Our DFT code, r²SCAN+rVV10 single point with density of states (60 atoms, 36 k-points, 315-point k-mesh for the density of states): 1.8 min on 16 vCPUs (AMD EPYC)."]}}